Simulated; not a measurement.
{"formula": "Pt5Ga3", "space_group": "Cmmm", "property": "surface energy and work function", "of": {"face": "(1 1 0)", "terminations": ["Pt, with PtGa at 1.13 Å beneath it as cut", "Ga, with 2 Pt at 1.17 Å beneath it as cut"]}, "method": {"name": "r²SCAN on a slab", "program": "our DFT code", "known_error": "In our r²SCAN tests, work functions were 0.2 eV too low on average and up to 0.7 (37 faces of 16 crystals), and five elements' mean surface energies within 21% of measurement; compounds' are untested."}, "notes": ["The surface stress is rough: in our test on one face of a metal, it went from 0.8 to 1.9 N/m with the mesh and the thickness.", "The cut breaks 32.2 Pt–Ga (2.74 to 2.79 Å), 23.0 Pt–Pt (2.75 to 2.96 Å) and 9.2 Ga–Ga (3.03 Å) bonds per nm², for the two new faces together.", "The slab's two sides differ, so its energy and stress are their means, and any pair of numbers is in the order of the terminations.", "The slab is bare and stoichiometric. A learned potential (PET-OMat) chose its cut and starting positions, from which r²SCAN relaxed it, with its middle held. A reconstruction may have been missed, and no other thickness was tried.", "The values leave out spin–orbit coupling."], "caution": "Some of these results are doubtful; see the notes after them.", "structure": {"cell": {"a": 7.49, "b": 8.03, "c": 3.956}, "sites": [["Pt", "2a", 0, 0, 0], ["Pt", "4e", 0.25, 0.25, 0], ["Pt", "4h", 0.2933, 0, 0.5], ["Ga", "2b", 0.5, 0, 0], ["Ga", "4j", 0, 0.2136, 0.5]], "relaxed_in": "r²SCAN", "starting_structure": "a measured one from the Crystallography Open Database", "slab": {"atoms": 24, "thickness_A": 16.4, "surface_cell": {"a": 3.96, "b": 5.49, "gamma": 90.0}}}, "values": {"mean_surface_energy_J_per_m2": 1.33, "work_function_eV": [5.18, 4.18], "mean_tensile_surface_stress_averaged_over_directions_N_per_m": 0.9, "outer_atoms_move_out_from_slab_middle_A": [{"Pt": -0.4}, {"Ga": -0.27}]}, "ground_state": {"method": "r²SCAN", "program": "our DFT code", "energy_above_hull_meV_per_atom": 23, "magnetic_order": "none"}, "notes_on_the_results": {"notes": ["Relaxing forms new Ga–Ga bonds of 2.83 Å in place of severed ones.", "It moves Ga atoms by up to 1.6 Å, so the values are of a face that has rearranged, and may no longer end as it was cut.", "Another cut of this face gives 1.21 J/m², as the mean of its two sides.", "Another cut of this face gives 1.46 J/m².", "The remaining notes are on the crystal's structure and ground state.", "An estimate puts this formula's other structure higher. It rests on a stored DFT result in VASP's r²SCAN, shifted by a fit to the scale of our DFT code's r²SCAN. Only the shift depends on a structure that a learned potential relaxed."]}, "run_times": {"this_property": ["The learned potential PET-OMat, first guess at the structure, which DFT may not use (8 atoms): 8 s on 4 vCPUs (AMD EPYC).", "The learned potential PET-OMat, screening and relaxations of candidate slabs, 3 runs (at most 112 atoms): from 40 s (1 face) to 3.4 min (12 faces) on 16 vCPUs (AMD EPYC), summing to 5.0 min.", "Our DFT code, r²SCAN relaxation in a fixed cell, 6 runs (cell with vacuum): from 33 s (24 atoms, 50 k-points, 5 steps) to 87 s (48 atoms, 36 k-points, 5 steps) on 16 vCPUs (AMD EPYC), summing to 6.8 min.", "Our DFT code, r²SCAN single point, 12 runs: from 17 s (8 atoms, 1,904 k-points) to 1.7 min (48 atoms, 64 k-points, cell with vacuum) on 16 vCPUs (AMD EPYC), summing to 9.8 min.", "Together these used 5.8 vCPU-hours.", "These runs were for 6 cuts of its faces together."]}}